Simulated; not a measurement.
{"formula": "UIrSn", "space_group": "P-62m", "property": "Mössbauer parameters", "of": {"nucleus": "193Ir"}, "method": {"name": "r²SCAN", "program": "our DFT code", "known_error": "In our tests its isomer shifts missed 7 measured ones by 0.12 mm/s on average, of a range of 2.5, but none was in an alloy."}, "notes": ["The parameters are for atoms at rest. They are calculated with harder PAW data than usual. Velocities are for the γ ray of 73 keV. The splitting has the sign of eQVzz, for the ground level's tabulated quadrupole moment Q of +751 mb (Stone, IAEA, INDC(NDS)-0833, 2021). A site's number counts its element's sites in the structure's order.", "The hyperfine field rests on the calculated magnetic order, leaves out its orbital and dipolar parts, which can be as large, and isn't given as a value. It has hardly been tested at this nucleus, and may be several times off.", "The isomer shift is against Ir metal, from the density at the nucleus by a straight line that is fitted to the measured shifts of 7 sites. So few sites make the known error itself unsure, and five of them are complex ions, which we calculated in salts of our own choice. We have compared this nucleus's splitting with measurement in only one oxide, where they agreed.", "Spin–orbit coupling is left out, which can move the gradients at and beside U, Ir and Sn. In our tests it moved some heavy elements' by next to nothing, and Bi's in Bi₂Se₃ by over half.", "The gradients are those of the magnetic state, whose order, uneven filling of the orbitals or slight distortion can give a site a gradient or an asymmetry that the structure's symmetry forbids.", "In our repeats, our DFT code's and VASP's largest splittings of this nucleus differed by over a quarter in 8 of 34 crystals.", "Where the asymmetry is near 1, the signs and Vzz's axis say little.", "The remaining notes are on the crystal's structure and ground state.", "A partly filled 5f shell has several states in r²SCAN, and a calculation can end in one that is up to 0.1 eV per atom above the lowest, with another gap and another ranking of the magnetic orders. In our tests, r²SCAN's volumes for metals with moments on uranium ran from 4% too small to 7% too large.", "DFT can miss strong correlation in the 5f bands of uranium, so the real states at the Fermi level may be quite different.", "r²SCAN can give a metal moments that are too large, or that the real one lacks, and can choose the wrong order."], "caution": "The crystal's structure or ground state is in some doubt; see the notes after the results.", "structure": {"cell": {"a": 7.409, "c": 4.064}, "sites": [["U", "3f", 0.412, 0, 0], ["Ir", "1a", 0, 0, 0], ["Ir", "2d", "1/3", "2/3", 0.5], ["Sn", "3g", 0.7474, 0, 0.5]], "relaxed_in": "r²SCAN", "starting_structure": "a calculated one from the Materials Project"}, "values": {"sites": {"Ir1": {"isomer_shift_mm_per_s": 0.5, "contact_hyperfine_field_T": null}, "Ir2": {"isomer_shift_mm_per_s": 1.35, "contact_hyperfine_field_T": null}}, "mean_isomer_shift_mm_per_s": 1.07}, "ground_state": {"method": "r²SCAN", "program": "our DFT code", "energy_above_hull_meV_per_atom": 0, "magnetic_order": "antiferromagnetic", "kind_of_order_is_decided_in_this_method": false}, "notes_on_the_results": {"notes": ["At Ir1 the asymmetry is so near 1 that the quadrupole splitting and Vzz have no sign.", "At Ir1 the calculation gives a contact hyperfine field of size 11.9 T.", "At Ir2 the calculation gives a contact hyperfine field of zero.", "By Löwdin's projections, Ir1's d orbitals hold 8.04 electrons, and dxy + dx²−y² − (dxz + dyz)/2 − dz² is −0.04, with z along the axis of Vzz; Ir2's d orbitals hold 7.97 electrons, and dxy + dx²−y² − (dxz + dyz)/2 − dz² is +0.05, with z along the axis of Vzz. These counts move charge from anions to cations, so they compare only between sites with like neighbours, and to about 0.03 electron. A positive imbalance makes Vzz more positive, but uneven p orbitals, which aren't counted, often outweigh it.", "The remaining notes are on the crystal's structure and ground state.", "Learned potentials relaxed some other structures of this formula and put them higher, and DFT didn't calculate them, so one may still be lower.", "The ground state's moments on uranium are the spins alone, without the orbital moments that spin–orbit coupling brings. The real moments on uranium, and their order, may be quite different, and in many such metals they vanish.", "The magnetic order is undecided, since the lowest states are too close to rank with confidence.", "In its magnetic order, a distortion strains the crystal by up to 0.4% and shifts atoms by up to 0.03 Å, which is averaged out in the structure that is given."]}, "run_times": {"this_property": ["Our DFT code, r²SCAN single point with electric field gradients (18 atoms, 576 k-points, spin-polarised, 800 eV cutoff): 25 min on 32 vCPUs (AMD EPYC).", "Our DFT code, r²SCAN single point with electric field gradients (18 atoms, 240 k-points, spin-polarised, 800 eV cutoff): 10 min on 16 vCPUs (AMD EPYC).", "Our DFT code, r²SCAN single point (18 atoms, 288 k-points, spin-polarised): 4.0 min on 16 vCPUs (AMD EPYC).", "Together these used 17 vCPU-hours."]}}